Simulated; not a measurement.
{"film": "amorphous In–Ga–Zn oxide (In:Ga:Zn = 3:2:1)", "defect": "an oxygen vacancy", "method": "Plane-wave PAW DFT in VASP 6.6.1, with the potentials In_d, Ga_d_GW, Zn, O and H, at 450 eV, in a periodic amorphous cell of about 72 metal atoms, made self-consistent at the one k-point (¼, ¼, ¼). Each run begins with a rough one in PBEsol, which in a charged cell gives a BRMIX warning, as it starts from neutral atoms. Every run is a single point at a structure that r²SCAN relaxed in our DFT code, in a cell that a learned potential had quenched. A defect's structure is a minimum from a search about one site. It needn't be the lowest there, nor its charge the stable one. The cell has one defect for about 100 O, and a uniform background cancels any charge. Its O are matched to the perfect film's by the least movement, which also names any vacant site, and a distance from the defect is from the nearest of that site and its H. r²SCAN and LAK are meta-GGAs, and HSE06 is a screened hybrid. A quadrupole coupling, as NMR sees it, is C_Q = eQV_zz/h, where V_zz is the largest principal value in size of the electric field gradient at the nucleus, with the atoms at rest and no spin. η is that tensor's asymmetry, from 0 to 1, and near 1 the sign of C_Q means little. Q is 2.85783 for ²H, −25.58 for ¹⁷O, 772 for ¹¹⁵In, 107 for ⁷¹Ga and 122 for ⁶⁷Zn, in mb (Pyykkö, Mol. Phys. 116, 1328, 2018), the last good to 8%. The cores are frozen, so their polarisation is left out. The atoms described are any H, any hydroxyl's O, the nearest metal to any H on metal and, where electrons are trapped, the nearby metal or pair of metals whose spheres gain most s electrons in r²SCAN. Beside an H, those must also match the metals that hold the electrons in our DFT code. If that leaves no O or no metal, the most changed one is added, which is that within 4 Å whose 1s level the defect moves most, up or down. In, Ga and Zn count as bonded to O within 2.65, 2.35 and 2.5 Å, and to H within 2.45, 2.2 and 2.25, and H to O within 1.3.", "film's_making": "The film is modelled by 8 cubic, periodic and stoichiometric cells of 174 atoms, with no surface and no hydrogen of their own. A learned potential cooled each from a melt, at 10 K/ps from 1,900 to 700 K, at no pressure. r²SCAN relaxed the cells to zero pressure, though a cube keeps a shear stress of about 1 GPa, and aged them: it put a vacancy (neutral, and +2) or a proton at each O, or a hydride beside each metal atom, relaxed, undid that and relaxed again, and kept any form that was over 0.04 eV lower with no O–O or metal–metal bond. A wider search can still find lower ones. A sputtered or ALD film isn't made so, and its structure may differ.", "known_errors": "Against PySCF's r²SCAN with all electrons in 11 small molecules, the gradients at In, Ga and Zn were on average 10 to 12% too small with the usual potentials, and 2 to 4% with semicore ones, which free the next s and p shells. With either they were about 4% too small at O, and 3% too large at H. In four cells of amorphous InGaZnO₄, semicore potentials raised In's by 10%, Ga's by 9% and Zn's by 4%. No value here is corrected for that. In five defects' cells with the usual potentials, a cutoff of 600 eV or four k-points moved an element's in r²SCAN by under 1% on average. No larger cell was tried, and no second code has repeated a film.", "lab_check": "Against seven measured couplings of Zn, Ga and O in crystalline oxides and hydroxides, r²SCAN's median miss was 20%, which misses our bar of 15%, LAK's 20% and HSE06's 18%. r²SCAN's were 20 to 26% too small at three Ga, 43% at the one Zn, and up to 17% too large at three O. With semicore potentials, which we tried afterwards, its median miss was 18%. We found none at In or H, or in a film.", "series": "Quadrupole couplings: oxygen vacancies in amorphous In–Ga–Zn oxide (In:Ga:Zn = 3:2:1)", "cell": {"name": "cell 7, site 111", "atoms_with_no_defect": "In36 Ga24 Zn12 O102", "side_Å": 13.07, "film's_density_g/cm³": 6.15}, "charge": "+2", "metals_about_the_vacant_site_in_the_perfect_film": "In2Ga", "atoms_within_4_Å_of_the_defect_or_described_below,_by_their_numbers_in_this_cell,_xyz_in_Å": "the vacant site: 0.00 0.00 0.00; Ga 38: 0.06 2.00 -0.50; O 155: -0.14 0.79 -1.90; In 22: 0.15 0.31 2.34; In 19: 0.22 -1.34 -2.00; O 162: 0.79 2.06 1.22; O 116: -2.30 -1.47 0.47; O 140: 2.20 0.01 1.69; O 141: 1.82 -2.06 -0.54; O 100: 0.20 -1.82 2.37; O 157: -1.90 0.88 2.38; O 90: -1.47 3.00 -0.03; O 113: -1.82 -1.35 -2.47; In 0: 2.34 -2.05 1.71; O 91: 1.27 3.03 -1.39; Ga 44: -3.00 -1.90 -1.18; Ga 39: 3.07 1.67 1.46; In 13: -1.52 -3.03 1.71", "about_this_form": ["A wider search in r²SCAN has since found a lower form at this site and charge."], "nuclei": [{"nucleus": "¹⁷O of atom 155", "is": "the most changed O within 4 Å", "neighbours_(and_how_many_O_each_metal_has)": "Ga at 1.86 Å (4 O), In at 2.16 Å (5 O), In at 2.46 Å (6 O)", "from_the_defect_Å": 2.06, "in_the_perfect_film": "Ga at 2.07 Å (5 O), In at 2.13 Å (6 O), In at 2.16 Å (6 O), In at 2.27 Å (6 O)", "moved_from_there_Å": 0.59, "in_the_perfect_film_in_r²SCAN": {"C_Q_MHz": 2.7, "η": 0.55}, "C_Q_MHz": {"r²SCAN": 5.8, "LAK": 5.49, "HSE06": 5.99}, "η": {"r²SCAN": 0.34, "LAK": 0.33, "HSE06": 0.35}}, {"nucleus": "¹¹⁵In of atom 22", "is": "the most changed metal within 4 Å", "neighbours": "O at 2.12, 2.13, 2.13, 2.17 and 2.18 Å; nearest metal Zn at 2.99 Å", "from_the_defect_Å": 2.37, "in_the_perfect_film": "O at 2.15, 2.16, 2.19, 2.20, 2.23 and 2.29 Å; nearest metal Ga at 3.07 Å", "moved_from_there_Å": 0.23, "in_the_perfect_film_in_r²SCAN": {"C_Q_MHz": -70, "η": 0.68}, "C_Q_MHz": {"r²SCAN": 184, "LAK": 181, "HSE06": 193}, "η": {"r²SCAN": 0.66, "LAK": 0.66, "HSE06": 0.69}}], "other_atoms_within_4_Å": {"columns": "the atom (and its neighbours), its distance from the defect in Å, C_Q in MHz in the perfect film in r²SCAN, the same here in r²SCAN, LAK and HSE06, and η here in r²SCAN", "rows": ["Ga 38 (4 O, was 5 O) 2.06 -26.9 18.2 18.2 18.8 0.57", "In 19 (5 O, was 6 O) 2.42 229 277 271 292 0.77", "O 162 (In2Ga2) 2.52 -2.23 2.27 2.17 2.39 0.90", "O 116 (In2Ga) 2.77 5.34 3.67 3.28 3.94 0.34", "O 140 (In2Ga) 2.77 5.16 5.32 4.82 5.64 0.71", "O 141 (In3Ga) 2.81 -3.05 2.41 -2.34 2.50 0.99", "O 100 (In4) 2.99 1.14 -1.53 -1.39 -1.64 0.79", "O 157 (In3Zn) 3.17 2.89 -3.54 -3.35 -3.72 0.69", "O 90 (In2GaZn) 3.34 3.22 3.44 3.17 3.60 0.59", "O 113 (In2Ga) 3.35 5.21 5.47 5.06 5.73 0.20", "In 0 (6 O) 3.54 -173 -222 -220 -236 0.12", "O 91 (In2Ga) 3.57 -3.79 2.96 2.70 3.10 0.79", "Ga 44 (4 O) 3.74 -9.0 4.7 4.7 4.8 0.89", "Ga 39 (5 O) 3.79 11.8 24.5 24.7 25.2 0.34", "In 13 (5 O) 3.79 246 263 259 277 0.48"]}, "run_times": ["r²SCAN ground state, with core levels and field gradients, in VASP, 2 runs (173 to 174 atoms): 879 to 1,096 s each on 16 vCPUs (Intel Xeon).", "LAK ground state, with core levels and field gradients, in VASP (173 atoms): 765 s on 16 vCPUs (Intel Xeon).", "HSE06 ground state, with core levels and field gradients, in VASP (173 atoms): 4,145 s on 16 vCPUs (AMD EPYC)."]}